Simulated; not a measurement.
{"formula": "Ca2NiIr3", "space_group": "R-3m", "property": "magnetic ground state among collinear orders", "method": {"name": "r²SCAN", "program": "dft", "known_error": "On metals with no moment on V to Ni or in an f shell in our tests, it told rightly whether a magnet has a net moment or is an antiferromagnet in 4 of 7, gave moments to 7 of 18 that have no magnetic order, and made weak magnets' moments several times too large. Its competing phases and elements may have used any of our builds. Put on one zero, their energies agreed within 0.13 meV per atom in nine of ten, but about one magnetic run in fifty ended in another state."}, "notes": ["The moments are spins alone, and a site's is that within a sphere whose radius is about 0.4 of its atom's shortest bond.", "The values with spin–orbit coupling rest on a further run, with no atom moved and the spins started along c. All the others leave it out.", "The polarisation is averaged over about 0.1 eV."], "caution": "Some of these results are doubtful; see the notes after them.", "structure": {"cell": {"a": 5.291, "c": 12.656}, "sites": [["Ca", "6c", 0, 0, 0.3759], ["Ni", "3a", 0, 0, 0], ["Ir", "9d", 0.5, 0, 0.5]], "relaxed_in": "r²SCAN", "starting_structure": "a calculated one from the Alexandria database"}, "values": {"magnetic_order": "ferromagnetic", "kind_of_order_is_decided_in_this_method": true, "net_moment_μB_per_formula_unit": 0.59, "magnetisation_T": 0.067, "site_moments_μB": {"Ni": -0.05, "Ir": 0.22}, "spin_polarisation_at_fermi_level_percent": 3, "with_spin_orbit": {"sizes_of_spin_moments_μB": {"Ir": 0.09}, "net_spin_moment_μB_per_formula_unit": 0.23}, "without_it_on_the_same_k_points": {"sizes_of_spin_moments_μB": {"Ir": 0.24}, "net_spin_moment_μB_per_formula_unit": 0.64}, "list_of_orders": [{"order": "parallel spins", "energy_meV_per_magnetic_atom": 0}, {"order": "no moments", "energy_meV_per_magnetic_atom": 4.7}]}, "ground_state": {"method": "r²SCAN", "program": "dft", "energy_above_hull_meV_per_atom": 4}, "notes_on_the_results": {"notes": ["By their coarse meshes of k-points, the list's energies can be several meV off.", "DFT often gives a metal weak moments that the real one lacks, so this one's may not be real.", "This is the lowest state found from seven collinear starts. The list's distances and energies, per Ir, are from rougher runs with fewer k-points, on the structure relaxed from parallel spins. With the two compared states relaxed and with the full k-points, the best other state lies 5.4 meV per Ir higher.", "Spin–orbit coupling takes the ground state's density of states at the Fermi level from 0.56 to 0.71 per eV per atom."]}}